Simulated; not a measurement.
{"formula": "La2N", "space_group": "R-3m", "property": "a calculation that gave no result", "of": {"calculation": "magnetocrystalline anisotropy", "settings": {"functional": "r2SCAN", "self-consistent": false}}, "method": {"name": "magnetocrystalline anisotropy, for the crystal as relaxed in r²SCAN+rVV10", "program": "dft"}, "notes": ["The remaining notes are on the crystal's structure and ground state.", "r²SCAN+rVV10 can give a metal moments that are too large, or that the real one lacks, and can choose the wrong order."], "caution": "The crystal's structure or ground state is in some doubt; see the notes after the results.", "structure": {"cell": {"a": 3.718, "c": 19.615}, "sites": [["La", "6c", 0, 0, 0.2614], ["N", "3a", 0, 0, 0]], "relaxed_in": "r²SCAN+rVV10", "starting_structure": "a calculated one from the Alexandria database"}, "ground_state": {"method": "r²SCAN+rVV10", "program": "dft", "energy_above_hull_meV_per_atom": 27, "magnetic_order": "ferromagnetic"}, "notes_on_the_results": {"notes": ["The anisotropy is not settled, since the spins' response to spin–orbit coupling could not be solved.", "The remaining notes are on the crystal's structure and ground state.", "A distortion to a lower symmetry shifts atoms by up to 0.03 Å, which is averaged out in the structure that is given."]}, "run_times": {"this_calculation": ["r²SCAN single point with force-theorem magnetic anisotropy, stopped by an error (3 atoms, 500 k-points, spin-polarised): 18 s on 16 vCPUs (AMD EPYC)."]}}